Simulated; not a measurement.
{"formula": "Ba3Hf2S7", "space_group": "Cmmm", "property": "refractive index and optical absorption", "method": {"name": "r²SCAN+rVV10 by independent particles, moved to HSE06's gap, without excitons, local fields, phonons or spin–orbit coupling", "program": "dft", "known_error": "In our tests on 54 crystals with direct gaps over 1.2 eV, it missed the refractive index measured below the gap by 3% on average, while Abbe numbers were about a quarter too high, and absorption near the edge was often only half the measured."}, "notes": ["Local fields would lower the index and the absorption most for light polarised perpendicular to its layers. In our tests on four layered semiconductors, that index less the one within the layers was 0.2 to 0.6 too high, so a large birefringence may be half the real one, and a small one many times too small or of the wrong sign.", "The onsets share the error of HSE06's gap. In our tests on 150 semiconductors to which it gave 1 to 4 eV, HSE06 missed the measured gap by 0.3 eV on average, and was up to about 1 eV too narrow in ionic ones."], "caution": "Some of these results are doubtful; see the notes after them.", "structure": {"cell": {"a": 5.012, "b": 25.292, "c": 4.871}, "sites": [["Ba", "2a", 0, 0, 0], ["Ba", "4i", 0, 0.1821, 0], ["Hf", "4j", 0, 0.3982, 0.5], ["S", "2c", 0.5, 0, 0.5], ["S", "4i", 0, 0.4015, 0], ["S", "4j", 0, 0.0959, 0.5], ["S", "4j", 0, 0.3001, 0.5]], "relaxed_in": "r²SCAN+rVV10", "starting_structure": "a calculated one from the Alexandria database"}, "values": {"refractive_index_at_long_wavelengths": 2.62, "electronic_permittivity": 6.86, "refractive_index_at_589_nm": 2.94, "refractive_index_at_589_nm_by_polarisation": {"along a": 2.9, "along b": 2.93, "along c": 2.99}, "birefringence_at_long_wavelengths": 0.069, "birefringence_at_589_nm": 0.093, "abbe_number": null, "onset_of_direct_absorption_at_1_per_μm_eV": 2.3, "onset_above_band_gap_eV": 0.89, "onset_of_direct_absorption_at_10_per_μm_eV": 2.62, "direct_absorption_at_589_nm_per_μm": 0.7, "efficiency_of_an_ideal_solar_cell_0.5_μm_thick_by_direct_absorption_percent": 15.3}, "ground_state": {"method": "r²SCAN+rVV10", "program": "dft", "energy_above_hull_meV_per_atom": 75, "magnetic_order": "none"}, "notes_on_the_results": {"notes": ["Every transition is moved up by 0.49 eV, which makes the least direct gap 1.51 eV, as in HSE06. The band gap in HSE06 is 1.41 eV, and without phonons nothing is absorbed between the two.", "The transition across r²SCAN+rVV10's least direct gap, at Γ, is forbidden or nearly so: its Kane energy 2|p|²/m is under 0.01 eV. The first transition at that point whose mean Kane energy is 1 eV or more lies 0.88 eV higher.", "Direct absorption that is under 1 per μm, but can still matter in a thick piece, begins at the least direct gap of 1.51 eV.", "Some polarisation reaches 1 per μm at 1.83 eV, and at 2.40 eV all of them do, a spread of 0.57 eV. By axis, it is first reached at 1.83 eV along a, 2.40 eV along b and 1.83 eV along c. In between, the strongest absorption falls back to 1.1 per μm, at 2.24 eV.", "Up to 9 eV, the mean ε₂, smoothed by 0.1 eV, has peaks of 7.8 at 4.3 eV and 6.5 at 6.2 eV.", "Light of 589 nm lies above the direct gap, so the index there is the real part of a complex one, which we haven't tested and which can change fast with the wavelength. The mean index rises by 0.3939 from 656 to 486 nm, for an Abbe number of 4.9, which doesn't count, since the crystal absorbs at or near those wavelengths.", "Sunlight (AM1.5G) offers 32.4 mA/cm² above the band gap of 1.41 eV, of which a film 500 nm thick on a mirror, with no reflection at its front, absorbs 15.2 by direct transitions. With only the radiative loss of a perfect absorber with that gap, a film's efficiency would be 15.3%.", "Spin–orbit coupling, which is left out, narrows the least direct gap by 0.06 eV, and may move the onsets by as much.", "The remaining notes are on the crystal's structure and ground state.", "Another structure of this formula, one built by analogy with a form of Ba₃Zr₂S₇, in space group I4/mmm, lies 70 meV per atom below the crystal.", "At its size, the gap in r²SCAN+rVV10 is typically 20 to 40% too narrow, by our tests, and can be under half the real one."]}, "run_times": {"this_property": ["HSE06 single point with band energies (12 atoms, 60 k-points, bands at 4 k-points): 25 s on 16 vCPUs (AMD EPYC).", "r²SCAN+rVV10 single point with independent-particle optics (12 atoms, 100 k-points, 144 bands, k·p interpolation between the k-points): 71 s on 4 vCPUs (AMD EPYC).", "r²SCAN+rVV10 single point with independent-particle optics (12 atoms, 100 k-points, 1 k-point for the optics, 44 empty bands): 36 s on 4 vCPUs (AMD EPYC).", "Together these used 14 vCPU-minutes."]}}